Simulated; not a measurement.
{"step": "Al(acac)Cl* → Al(acac)* + Cl*", "abbreviations": {"acac": "acetylacetonate, C5H7O2"}, "face": "θ-CuAl₂(101)", "about": "Part of a network of reactions for the thermal atomic layer deposition of CuAl2 on itself. The slab was cut from the crystal at rev-vdW-DF2's lattice (a = 6.044, c = 4.870 Å), and is 6.3 Å thick, with its lowest 42% of atoms held and Al and Cu outermost. In rev-vdW-DF2 its surface energy is 20% above that of the lowest face that was tried, (001), at chemical potentials midway between those of the film's equilibria with its two neighbouring solids. In rev-vdW-DF2's tests of this slab with Cl, CO and an adatom, a finer k-mesh than the energies' moved an energy of adsorption by up to 0.03 eV (2.5%), a wider cell (where the site was the same) by 0.01 eV (1.1%), and more held layers by 0.11 eV (10.4%), where the percentages are of those energies' mean size. By rev-vdW-DF2's static energies this ending would take up more Al even at the film's Al-poor limit, so a lone fragment here binds to a face that would probably be partly covered. The film is taken to be this form of the crystal, though it may grow in another, or be amorphous.", "method": "Plane-wave PAW DFT in our DFT code. rev-vdW-DF2 made the structures and vibrations, from starts that learned potentials proposed, and r²SCAN+rVV10, optB88-vdW and RPBE are single points on those structures. optB88-vdW is close kin to rev-vdW-DF2, so their agreement shows little, and RPBE has no dispersion, so it binds large fragments too weakly. A star marks what is adsorbed. Each fragment is alone in its cell on a clean face, where a film that grows is crowded and rough. Energies are electronic, with no zero-point energy unless they say so. The slab is Al48Cu24, with its lowest 30 atoms held, in a cell of 1.41 nm² by 25 Å, with a dipole correction. Its k-mesh is 2×2 shifted for structures and 3×3 shifted for energies, which are extrapolated from a Gaussian smearing of 0.2 eV. Each energy had a search for lower electronic states. rev-vdW-DF2's also tested for a magnet, and the other methods have spin only where it found one. Wavenumbers are with the slab held still, so by the reduced mass the stretch of a bond to one of its atoms is too low, by up to about half where that atom is much the lighter. Reactants and products are each at their lowest found, and apart, from runs that aren't among those timed here. Atoms count as bonded within 1.22 times the sum of their covalent radii plus 0.1 Å, and hollows of different stacking aren't told apart.", "search": "The learned potential PET-MAD began 18 scans and 40 guesses with the bonds half made, and refined the lowest, which it also tried at 24 other places. Another learned potential climbed from 32 copies of the lowest tops. DFT tried 3 of the lowest paths, and a lower one may exist. Moves between sites and conformers are taken to be faster than the step. One calculator jumped between all these structures, which is the likely cause of any warning on its trajectory's energy.", "known_errors": ["Against 15 barriers of small molecules on Ru, Rh, Ir and NiAl, derived from measurements (three are those of functionals that match molecular beams, one of them RPBE), the mean absolute error was 0.41 eV (46% of the mean size) in rev-vdW-DF2, 0.50 (55%) in r²SCAN+rVV10, 0.35 (39%) in optB88-vdW and 0.16 (18%) in RPBE. On average rev-vdW-DF2 put the 7 from the gas 0.56 eV (77%) too low, the 5 splittings on the surface 0.29 eV (31%) too low and the 3 recombinations 0.28 eV (22%) too high. In rev-vdW-DF2, 29 differences between them of over 0.2 eV (0.87 on average) were 58% off, and 86% had the right sign. So rev-vdW-DF2 missed our pass mark (0.2 eV and 25%, with differences under 50% off and 85% right in sign). RPBE met it. Trends between faces are barely tested. No measured case had a halogen, a precursor or a large ligand, or was on Mo or a silicide.", "In all 26 whole reactions that were checked against tabulated enthalpies (of metal halides, carbonyls and RuO₄), all four methods put the way from the gaseous precursor to the film too far uphill, by a mean 1.6 to 1.9 eV a molecule (47% to 57% of the mean size). Their spread doesn't show this error, and how it's shared among the steps is unknown.", "A random 162 steps were searched again on PET-MAD alone, about three times as hard and from another seed. In rev-vdW-DF2 its top was over 0.1 eV lower (about 14% of a typical barrier) in 24, and that much higher in 11. Only 10 of the lower ones were converged saddles that lead to the products, and those were at most 0.5 eV lower.", "As a test of the program alone, VASP made r²SCAN+rVV10 single points on the same structures for 1099 steps of smaller fragments without spin. Its barriers differed from our DFT code's by a mean 0.004 eV (0.6% of their mean size), and by at most 0.03."], "outcome": "The top is a saddle that was converged on DFT's forces, with a negative curvature along its mode. DFT relaxations from its two sides gave the structures before and after it. Those could stop at 0.05 eV/Å, so either may be a shelf and no true minimum.", "top_above_the_reactants_eV": {"rev-vdW-DF2": 0.6, "r²SCAN+rVV10": 0.5, "optB88-vdW": 0.69, "RPBE": -0.17, "range": "0.86 eV, 176% of their mean size (0.19 eV without RPBE)"}, "reaction_energy_eV": {"rev-vdW-DF2": 0.63, "r²SCAN+rVV10": 0.52, "optB88-vdW": 0.75, "RPBE": 0.46, "range": "0.29 eV, 49% of their mean size (0.23 eV without RPBE)", "signs": "agree"}, "rates": {"about": "By transition-state theory, at kT/h over the highest in free energy of the top and the two sides, with no tunnelling, diffusion or count of equivalent paths. Where two fragments meet, a constant is per site, and is to be multiplied by both coverages. The adsorbate's atoms vibrate harmonically on a rigid slab, with imaginary modes and those under 50 cm⁻¹ raised to that, which understates the entropy of what is loosely bound.", "°C": [200, 300, 400], "forward": {"rev-vdW-DF2_zero_point_change_to_the_top_eV": 0.01, "rev-vdW-DF2_prefactor_over_the_top_at_300_°C_per_s": "3.6e+14", "log10_rate_constant_per_s": {"rev-vdW-DF2": [7.3, 8.5, 9.4], "r²SCAN+rVV10": [8.4, 9.4, 10.2], "optB88-vdW": [6.0, 7.5, 8.5], "RPBE": [9.1, 10.0, 10.7], "range": [3.1, 2.5, 2.2], "range_without_RPBE": [2.4, 1.9, 1.7]}}, "backward": "In every method its free energy only falls, so it's at the theory's ceiling of kT/h, about 1e13 per s."}, "in_rev-vdW-DF2": {"apart": {"Al(acac)Cl*": "Al to 2 Al and 1 Cu; O to 1 Al (×2); C to 1 Al", "Al(acac)*": "Al to 2 Al and 1 Cu; C to 1 Al and 1 Cu; O to 1 Al", "Cl*": "Cl to 1 Al and 1 Cu"}, "along_the_path": {"before": {"eV_against_the_top_on_the_structures_mesh": -0.21, "parting_Al1–Cl16_Å": 2.28, "bonded": "Al to 1 Al and 1 Cu; Cl to 1 Al"}, "top": {"eV_against_the_top_on_the_structures_mesh": 0.0, "parting_Al1–Cl16_Å": 3.06, "bonded": "Al to 1 Al and 1 Cu; Cl to 1 Al"}, "after": {"eV_against_the_top_on_the_structures_mesh": -0.01, "parting_Al1–Cl16_Å": 3.6, "bonded": "Al to 1 Al and 1 Cu; Cl to 1 Al"}}, "at_the_top": {"bonds_to_the_slab_Å": {"Al1–Cu(s)": [2.27], "Al1–Al(s)": [2.88], "Cl16–Al(s)": [2.22]}, "own_bonds_Å": {"C2–C6": 1.49, "Al1–O7": 1.81, "C6–O7": 1.3, "C6–C8": 1.4, "C8–C10": 1.4, "C10–C11": 1.49, "Al1–O15": 1.81, "C10–O15": 1.3}, "bader_charge_e": 0.08, "bader_charges_e": {"Al1": 1.84, "C2": 0.02, "C6": 0.72, "O7": -1.31, "C8": -0.03, "C10": 0.72, "C11": 0.02, "O15": -1.32, "Cl16": -0.84}, "work_function_eV": {"clean": 4.6, "with_it": 3.33}, "d_band_centre_of_the_bonded_atoms_when_clean_eV": -3.3, "largest_move_of_a_slab_atom_Å": 0.13, "wavenumbers_cm-1": "42i 19 27 42 55 70 74 115 125 126 150 168 192 260 267 366 379 413 533 539 625 641 692 788 930 940 1001 1009 1013 1015 1173 1285 1340 1348 1360 1406 1414 1418 1431 1478 1527 2942 2950 2998 3007 3059 3061 3123", "structure_Å": "Al1 0.00 0.00 1.79; C2 -1.10 -1.77 5.31; H3 -1.01 -2.80 4.92; H4 -0.73 -1.73 6.33; H5 -2.17 -1.52 5.28; C6 -0.36 -0.86 4.39; O7 -0.84 -0.78 3.18; C8 0.78 -0.16 4.81; H9 1.12 -0.30 5.84; C10 1.51 0.72 4.00; C11 2.71 1.45 4.49; H12 2.89 1.29 5.56; H13 2.60 2.52 4.28; H14 3.59 1.10 3.92; O15 1.19 0.95 2.76; Cl16 1.98 -2.32 2.11; Cu(s) -0.14 -0.45 -0.44; Al(s) -1.54 1.63 -0.03; Al(s) 1.51 -2.18 -0.06"}}, "notes": ["In optB88-vdW, RPBE the top lies below the reactants or the products, so the barrier is only the rise to the higher of those."], "run_times": ["a search for a fragment's poses with the learned potential PET-MAD (88 atoms): 960 s on 16 vCPUs (AMD EPYC).", "a search for a step's saddles with the learned potential PET-MAD (88 atoms): 1,077 s on 16 vCPUs (AMD EPYC).", "rev-vdW-DF2 search for a saddle and its ends in our DFT code, with the learned potential PET-MAD choosing the steps, 2 runs (88 atoms): 430 to 899 s each on 16 vCPUs (Intel Xeon).", "rev-vdW-DF2 relaxation of a slab in our DFT code (72 atoms): 53 s on 16 vCPUs (Intel Xeon).", "rev-vdW-DF2 single point on a slab in our DFT code, with a search for lower electronic states, 3 runs (72 to 88 atoms): 18 to 369 s each on 16 vCPUs (AMD EPYC, Intel Xeon).", "r²SCAN+rVV10 single point on a slab in our DFT code, with a search for lower electronic states, 2 runs (72 to 88 atoms): 199 to 322 s each on 16 vCPUs (Intel Xeon).", "optB88-vdW single point on a slab in our DFT code, with a search for lower electronic states, 2 runs (72 to 88 atoms): 32 to 66 s each on 16 vCPUs (Intel Xeon).", "RPBE single point on a slab in our DFT code, with a search for lower electronic states, 2 runs (72 to 88 atoms): 27 to 89 s each on 16 vCPUs (AMD EPYC, Intel Xeon).", "searches for saddles and their ends with a learned potential, and not DFT (88 atoms): 42 s on one shared H100.", "rev-vdW-DF2 force constants of an adsorbate by finite differences in our DFT code, 3 runs (88 atoms): 340 to 1,027 s each on 16 vCPUs (AMD EPYC, Intel Xeon)."]}